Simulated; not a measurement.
{"formula": "Mg2AgAu9", "space_group": "P4/mmm", "property": "optical response and colour of a metal", "method": {"name": "r²SCAN", "program": "dft", "known_error": "In our tests on 21 metals, its reflectance near 633 nm missed the measured one by 4 percentage points in the median, but by 19 to 28 in copper, TiN and AuAl₂, and in an earlier test by 38 in VN."}, "notes": ["The spectrum is that of independent particles, without local fields or spin–orbit coupling. The free electrons' damping isn't calculated, but taken as 0.1 eV. The transitions between bands are smeared by 0.1 eV, and their lifetimes, which would smooth peaks and dips, are left out.", "A reflectance is a flat surface's at normal incidence, and the colour is that of its mirror reflection in daylight. They and ε are means over polarisations. The film is free-standing and has that mean ε, and the sunlight is AM1.5G. The sphere is far smaller than the wavelength, and a value for a range is a mean over photon energy.", "r²SCAN puts the filled d bands of Au too high, so any transitions from them begin too low, in a true metal by some tenths of an eV.", "The lowest plasmon is taken as the first energy at which ε₁ rises through zero with an ε₂ under 2, or under 5 if that zero is sharp."], "values": {"unscreened_plasma_energy_of_free_electrons_eV": 7.65, "least_unscreened_plasma_energy_over_polarisations_eV": 7.49, "polarisation_of_plasmon_and_onset": "none, as they are those of the mean ε", "lowest_plasmon_eV": null, "interband_onset_eV": null, "reflectance_percent": {"450 nm": 50, "550 nm": 65, "633 nm": 84, "650 nm": 86}, "permittivity_at_633_nm": {"ε1": -13, "ε2": 4.5}, "interband_ε2": {"0.5 eV": 78, "0.75 eV": 31, "1 eV": 13, "1.25 eV": 7.6, "1.5 eV": 5.0, "2 eV": 3.9, "3 eV": 8.7, "5 eV": 4.2}, "plasmonic_quality_−ε1/ε2_at_633_nm": 2.8, "colour_CIELAB": {"L*": 85, "a*": 10, "b*": 15, "C*": 18}, "sunlight_absorbed_by_an_opaque_piece_percent": 20, "daylight_through_a_10_nm_film_percent": 49, "width_of_hyperbolic_range_eV": 0.0, "absorption_of_a_small_sphere_in_water_um2_per_um3": {"400 to 700 nm": 28, "700 to 1350 nm": 1.2}, "mean_interband_ε2_from_800_to_2500_nm": 22}, "structure": {"cell": {"a": 4.096, "c": 12.391}, "sites": [["Mg", "2g", 0, 0, 0.332], ["Ag", "1a", 0, 0, 0], ["Au", "1c", 0.5, 0.5, 0], ["Au", "2e", 0, 0.5, 0.5], ["Au", "2h", 0.5, 0.5, 0.3344], ["Au", "4i", 0, 0.5, 0.1694]], "relaxed_in": "r²SCAN", "starting_structure": "a calculated one from the Alexandria database"}, "ground_state": {"method": "r²SCAN", "program": "dft", "energy_above_hull_meV_per_atom": 8, "magnetic_order": "none"}, "notes_on_the_results": {"notes": ["The free electrons' plasma energy is 7.65 eV (7.7 across c and 7.5 along c). The mean ε₁ first rises through zero at 6.24 eV, but with an ε₂ of 3.6 that is too damped to count as a plasmon. With such a loss a zero counts only if its width is under a fifth of its energy, and this one's width is more than that energy. The mean ε has no plasmon up to 23 eV.", "Up to 8 eV, the mean ε₂ of the transitions between bands has a local peak of 9.2 at 2.9 eV. It is already over 1 at 0.3 eV, the lowest energy that is looked at, so no onset is given.", "The absorption of a small sphere of it in water has no strong, clear peak between 0.5 and 5 eV, but rises to 91 μm² per μm³ by 5 eV. The sphere's plasmon needs ε₁ near −3.5 and a small ε₂."]}, "run_times": {"this_property": ["r²SCAN single point with independent-particle optics (12 atoms, 288 k-points, 172 bands, k·p interpolation between the k-points): 2.3 min on 4 vCPUs (AMD EPYC)."]}}